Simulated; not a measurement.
{"formula": "CaSn3(P2O7)2", "space_group": "P2_1/c", "property": "orbital make-up of the electronic states", "method": {"name": "r²SCAN, with Löwdin's projections of the states", "program": "our DFT code", "known_error": "In our tests on 61 crystals, our DFT code and VASP agreed within 0.05 eV on a centre and 1 point on a share nine times in ten, but another choice of orbitals often changes a share by 10 to 60% of itself, and typically moves a centre by 0.1 eV, or by 0.3 for an early metal's d and 0.7 for a metal's p."}, "notes": ["Our DFT code projects the states on free atoms' orbitals, made orthogonal by Löwdin's method, and our own script averages over energy, so counts and shares are approximate.", "A shell's centre is the mean energy of the middle 80% of its filled states, over all its element's atoms, and its marks are the means around their 10% and 90% points. Its count includes its share of the bonds, so a formally empty shell has one too.", "Energies are from the valence-band top, and states are counted down to −12 eV, or −17 for Sn 5s. A shell may have gaps between its marks, so its centre is a mean and needn't be a level. Weight in a distant band can pull a mark far out, and the centre too.", "The shares of the highest filled and the lowest empty state are means over any states that are degenerate with them. Those within 0.3 eV can differ, since a flatter band nearby can outweigh that state.", "The rest of the states lies in shells that aren't named, such as most elements' outer s, or in no orbital, as between the atoms. Most metals' empty p shells aren't projected on, so their neighbours' counts and shares take in part of that weight.", "The empty d shell of Ca is projected on for the shares, and not for the counts.", "The d shell of Ca is wide enough to take in part of the neighbours' states, so its weight in the filled states can be too high.", "These states are calculated without spin–orbit coupling, which would split Sn 5p.", "The remaining notes are on the crystal's structure and ground state.", "The gap in r²SCAN is typically 20 to 30% too narrow, by our tests."], "caution": "Some of these results are doubtful; see the notes after them.", "values": {"filled_shells": {"Sn 5s": {"electrons_per_atom": 1.6, "centre_eV": -4.32, "lower_mark_eV": -9.1, "upper_mark_eV": -0.1}, "Sn 5p": {"electrons_per_atom": 1.1, "centre_eV": -4.39, "lower_mark_eV": -7.9, "upper_mark_eV": -1.2}, "P 3p": {"electrons_per_atom": 1.1, "centre_eV": -6.6, "lower_mark_eV": -10.2, "upper_mark_eV": -3.6}, "O 2p": {"electrons_per_atom": 5.0, "centre_eV": -4.27, "lower_mark_eV": -8.1, "upper_mark_eV": -2.0}}, "shares_within_0.3_eV_of_the_valence_band_top_percent": {"Sn 5s": 50, "O 2p": 38, "Sn 5p": 6, "P 3p": 1, "the rest": 5}, "shares_within_0.3_eV_of_the_conduction_band_bottom_percent": {"Sn 5p": 62, "Sn 5s": 20, "O 2p": 9, "P 3p": 1, "the rest": 7}, "shares_of_the_highest_filled_state_percent": {"Sn 5s": 49, "O 2p": 42, "Sn 5p": 4, "P 3p": 1, "the rest": 4}, "shares_of_the_lowest_empty_state_percent": {"Sn 5p": 61, "Sn 5s": 20, "O 2p": 8, "P 3p": 3, "Ca 3d": 1, "the rest": 8}}, "structure": {"cell": {"a": 8.81, "b": 7.165, "c": 10.234, "beta": 104.92}, "sites": [["Ca", "2a", 0, 0, 0], ["Sn", "2b", 0.5, 0, 0], ["Sn", "4e", 0.2909, 0.1288, 0.4654], ["P", "4e", 0.067, 0.0597, 0.6842], ["P", "4e", 0.3071, 0.7214, 0.1795], ["O", "4e", 0.1179, 0.0935, 0.8345], ["O", "4e", 0.1107, 0.5503, 0.8675], ["O", "4e", 0.1348, 0.2023, 0.6014], ["O", "4e", 0.1285, 0.6424, 0.156], ["O", "4e", 0.2782, 0.5914, 0.6072], ["O", "4e", 0.3878, 0.5806, 0.1062], ["O", "4e", 0.3869, 0.7273, 0.3281]], "relaxed_in": "r²SCAN", "starting_structure": "a calculated one from the Alexandria database"}, "ground_state": {"method": "r²SCAN", "program": "our DFT code", "energy_above_hull_meV_per_atom": 67, "magnetic_order": "none"}, "notes_on_the_results": {"notes": ["What a shell has below the lowest energy that is counted, as in the 2s bands of N, O and F, is left out, so its count can be short. That limit may run through a band here, so the marks and centres of P 3p may depend on it."]}, "run_times": {"this_property": ["Our DFT code, r²SCAN single point with density of states, 2 runs (44 atoms, 36 k-points, 336-point k-mesh for the density of states): 1.8 to 2.2 min each on 16 vCPUs (AMD EPYC).", "Of these, the runs added for the analysis of the shells (methods run: r²SCAN) used 35 vCPU-minutes.", "Of these, the runs added for the analysis of the band edges (methods run: r²SCAN) used 29 vCPU-minutes.", "A calculation may also rest on runs that weren't added for it."]}}